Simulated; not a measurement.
{"formula": "BaCrRuP2", "space_group": "I-4m2", "property": "plasma frequency and Fermi velocity", "method": {"name": "r²SCAN", "program": "The DFT code and BoltzTraP2 26.3.1", "known_error": "In our tests on 28 metals, its plasma frequencies missed the measured ones by 13% in the median and were mostly too high, most of all in the magnets Fe and FeSn, at 1.7 and 2.6 times the measured."}, "notes": ["BoltzTraP2 interpolated the bands from 112 irreducible k-points. The sums over the Fermi surface are at 300 K, without spin–orbit coupling. The plasma frequency is Drude's, unscreened. All electrons are taken to have one mean free path λ, which isn't calculated. Correlations that make electrons heavier are left out.", "These are the figures of the magnetic order that is given, and can change much with that order.", "The remaining notes are on the crystal's structure and ground state.", "r²SCAN puts the magnetic metals Cr, Fe and Co too low in energy beside many of their compounds, so one that has been made can seem unstable, most of all where that element is among its competing phases.", "r²SCAN can give a metal moments that are too large, or that the real one lacks, and can choose the wrong order."], "structure": {"cell": {"a": 4.003, "c": 12.524}, "sites": [["Ba", "2a", 0, 0, 0], ["Cr", "2c", 0, 0.5, 0.25], ["Ru", "2d", 0, 0.5, 0.75], ["P", "4e", 0, 0, 0.3467]], "relaxed_in": "r²SCAN", "starting_structure": "a calculated one from the Alexandria database"}, "values": {"plasma_frequency_eV": 3.31, "rms_fermi_velocity_1e5_m_per_s": 4.78, "resistivity_times_mean_free_path_1e-16_ohm_m2": 22.2, "lowest_plasma_frequency_eV": 1.6, "highest_plasma_frequency_eV": 3.9, "resistivity_times_mean_free_path_along_best_axis_1e-16_ohm_m2": 16.5, "resistivity_times_mean_free_path_along_worst_axis_1e-16_ohm_m2": 73.8}, "ground_state": {"method": "r²SCAN", "program": "dft", "energy_above_hull_meV_per_atom": 19, "magnetic_order": "antiferromagnetic"}, "notes_on_the_results": {"notes": ["The plasma frequency is 3.90 eV in the ab plane and 1.60 along c, with a root mean square of 3.31. On their own k-mesh, these sums have 0.37 states per eV and atom at the Fermi level.", "The resistivity times λ is 16.5 × 10⁻¹⁶ Ω m² in the ab plane and 73.8 along c, with a harmonic mean of 22.2."]}, "run_times": {"this_property": ["r²SCAN single point with band energies, 3 runs (10 atoms, 432 k-points, spin-polarised): from 13 s (bands at 50 k-points) to 51 s (bands at 320 k-points) on 16 vCPUs (AMD EPYC), summing to 93 s.", "BoltzTraP2, band interpolation and Boltzmann transport, 2 runs (10 atoms, 16 bands): 4 s (50 irreducible k-points) and 4 s (112 irreducible k-points) on 4 vCPUs (AMD EPYC).", "Together these used 25 vCPU-minutes."]}}